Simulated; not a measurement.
{"formula": "C12H14N2O8S2", "space_group": "P2_1/c", "property": "refractive index and optical absorption", "method": {"name": "r²SCAN+rVV10 by independent particles, moved to HSE06's gap, without excitons, local fields, phonons or spin–orbit coupling", "program": "dft", "known_error": "In our tests on three crystals of molecules or rare-gas atoms the refractive index was 6 to 9% too high, partly because their relaxed cells are denser than the measured ones."}, "notes": ["Local fields, which are strong in a molecule or a molecular ion, would lower the index most along its bonds, and can halve the birefringence, though they hardly changed a carbonate's.", "The onsets rest on HSE06's gap, which is too narrow in such crystals, and leave out excitons, which lower a real edge and so take back much of that error, or reverse it. In our two tests, that gap lay 0.3 and 0.4 eV above the measured edge of absorption.", "Coordinates of k are in the reciprocal axes of the conventional cell.", "The remaining notes are on the crystal's structure and ground state.", "In a crystal of molecules, the gap in r²SCAN+rVV10 was typically 35 to 45% narrower than by G₀W₀ in our tests."], "caution": "The crystal's structure or ground state is in some doubt; see the notes after the results.", "structure": {"cell": {"a": 8.582, "b": 8.328, "c": 10.051, "beta": 90.04}, "sites": [["C", "4e", -0.0067, 0.0494, 0.0635], ["C", "4e", 0.2383, -0.0268, 0.797], ["C", "4e", 0.254, 0.6699, 0.4984], ["C", "4e", 0.3941, 0.5543, 0.2724], ["C", "4e", 0.4092, 0.7015, 0.4769], ["C", "4e", 0.481, 0.6426, 0.3632], ["H", "4e", 0.039, 0.5156, 0.6484], ["H", "4e", 0.0546, 0.1634, 0.0541], ["H", "4e", 0.1642, 0.0413, 0.7308], ["H", "4e", 0.1903, 0.7115, 0.5846], ["H", "4e", 0.3962, 0.1644, 0.1533], ["H", "4e", 0.4458, -0.0044, 0.6833], ["H", "4e", 0.4746, 0.7286, 1.0481], ["O", "4e", 0.0787, 0.2071, 0.3258], ["O", "4e", 0.0459, 0.5461, 0.9508], ["O", "4e", 0.269, 0.1367, 0.4959], ["O", "4e", 0.2467, -0.0282, 0.2946], ["N", "4e", 0.1719, 0.5832, 0.4093], ["S", "4e", 0.1731, 0.0825, 0.3862]], "relaxed_in": "r²SCAN+rVV10", "starting_structure": "a measured one from the Crystallography Open Database"}, "values": {"refractive_index_at_long_wavelengths": 1.69, "electronic_permittivity": 2.86, "refractive_index_at_589_nm": 1.72, "refractive_index_at_589_nm_by_polarisation": {"along b": 1.61, "at 32° from c": 1.71, "at 32° from a": 1.83}, "birefringence_at_long_wavelengths": 0.199, "birefringence_at_589_nm": 0.218, "abbe_number": 36, "onset_of_direct_absorption_at_1_per_μm_eV": 4.77, "onset_above_band_gap_eV": 0.08, "onset_of_direct_absorption_at_10_per_μm_eV": 5.63, "direct_absorption_at_589_nm_per_μm": 0, "efficiency_of_an_ideal_solar_cell_0.5_μm_thick_by_direct_absorption_percent": 0.0}, "ground_state": {"method": "r²SCAN+rVV10", "program": "dft", "energy_above_hull_meV_per_atom": 301, "magnetic_order": "none"}, "notes_on_the_results": {"notes": ["Every transition is moved up by 1.30 eV, which makes the least direct gap 4.73 eV, as in HSE06. The band gap in HSE06 is 4.69 eV, and without phonons nothing is absorbed between the two.", "The transition across r²SCAN+rVV10's least direct gap, at the zone-boundary point k = (0, 0.5, 0), is weak: its Kane energy 2|p|²/m is 0.02 eV, as a mean over polarisations. Several states lie at each end, and the Kane energy is summed over those at one end. The first transition at that point whose mean Kane energy is 1 eV or more lies 0.96 eV higher.", "Some polarisation reaches 1 per μm at 4.74 eV, and at 5.62 eV all of them do, a spread of 0.88 eV. The first polarisation lies at 25° from c and the last at 19° from a, 46° apart. In between, the strongest absorption falls back to 0.71 per μm, at 5.44 eV.", "Up to 12 eV, the mean ε₂, smoothed by 0.1 eV, has peaks of 2.7 at 6.2 eV, 3.6 at 7.0 eV, 0.74 at 8.3 eV and 2.1 at 10.3 eV.", "The remaining notes are on the crystal's structure and ground state.", "The crystal's relaxation moved far from the starting structure.", "Its volume ends 7% smaller and its cell's b ends 14% shorter than in the measured structure from which it began. The calculation leaves out thermal and zero-point expansion."]}, "run_times": {"this_property": ["HSE06 single point with band energies (76 atoms, 8 k-points, bands at 4 k-points): 21 s on 32 vCPUs (Intel Xeon).", "r²SCAN+rVV10 single point with independent-particle optics (76 atoms, 36 k-points, 18-point k-mesh for the optics, 310 bands, k·p interpolation between the k-points): 89 s on 16 vCPUs (Intel Xeon).", "r²SCAN+rVV10 single point with independent-particle optics (76 atoms, 36 k-points, 1 k-point for the optics, 105 empty bands): 54 s on 16 vCPUs (Intel Xeon).", "Together these used 49 vCPU-minutes."]}}